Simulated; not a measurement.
{"formula": "Cs3La2ErTe6", "space_group": "C2/m", "property": "refractive index and optical absorption", "method": {"name": "r²SCAN+rVV10 by independent particles, moved to HSE06's gap, without excitons, local fields, phonons or spin–orbit coupling", "program": "our DFT code", "known_error": "We have no test with 4f electrons held in the core, and in our tests on 54 other crystals with direct gaps over 1.2 eV, it missed the refractive index measured below the gap by 3% on average."}, "notes": ["The onsets share the error of HSE06's gap. In our tests on six semiconductors with 4f electrons in the core, HSE06's gap was narrower than the measured one, mostly an edge of absorption, by 0.35 eV on average and by up to 0.6.", "Coordinates of k are in the reciprocal axes of the conventional cell.", "The remaining notes are on the crystal's structure and ground state.", "Er is calculated as trivalent, with its 4f electrons held in the core, so their moment and levels are left out. Its PAW file is pslibrary's, regenerated with an added f projector that was set by agreement with VASP.", "The gap in r²SCAN+rVV10 is typically 20 to 30% too narrow, by our tests.", "With spin–orbit coupling a gap in r²SCAN+rVV10 is usually too narrow, so it needn't be nearer the real one than the gap without.", "The ground state's values with spin–orbit coupling are our DFT code's without it, plus the changes that VASP finds in r²SCAN, since our DFT code can't add it with our PAW files that hold 4f electrons in the core."], "caution": "Some of these results are doubtful; see the notes after them.", "values": {"refractive_index_at_long_wavelengths": 2.42, "electronic_permittivity": 5.88, "refractive_index_at_589_nm": 2.7, "refractive_index_at_589_nm_by_polarisation": {"perpendicular to the ab plane": 2.56, "along b": 2.76, "along a": 2.77}, "birefringence_at_long_wavelengths": 0.113, "birefringence_at_589_nm": 0.203, "abbe_number": null, "onset_of_direct_absorption_at_1_per_μm_eV": 2.71, "onset_above_band_gap_eV": 0.6, "onset_of_direct_absorption_at_10_per_μm_eV": 2.82, "direct_absorption_at_589_nm_per_μm": 0, "efficiency_of_an_ideal_solar_cell_0.5_μm_thick_by_direct_absorption_percent": 6.7}, "structure": {"cell": {"a": 8.035, "b": 13.917, "c": 9.251, "beta": 106.85}, "sites": [["Cs", "2a", 0, 0, 0], ["Cs", "4g", 0, 0.3287, 0], ["La", "4h", 0, 0.1662, 0.5], ["Er", "2d", 0, 0.5, 0.5], ["Te", "4i", 0.2463, 0, 0.697], ["Te", "8j", 0.2246, 0.3402, 0.6947]], "relaxed_in": "r²SCAN+rVV10", "starting_structure": "a calculated one from the Alexandria database"}, "ground_state": {"method": "r²SCAN+rVV10", "program": "our DFT code", "energy_above_hull_meV_per_atom": 6, "magnetic_order_without_4f_moments": "none"}, "notes_on_the_results": {"notes": ["Every transition is moved up by 0.38 eV, which makes the least direct gap 2.54 eV, as in HSE06. The band gap in HSE06 is 2.11 eV, and without phonons nothing is absorbed between the two.", "The transition across r²SCAN+rVV10's least direct gap, at a point near k = (0.5, 0.35, −0.46), is forbidden or nearly so: its Kane energy 2|p|²/m is under 0.01 eV. The first transition at that point whose mean Kane energy is 1 eV or more lies 0.21 eV higher.", "The polarisations' onsets lie close together: their spread, from where one reaches 1 per μm to where all do, is 0.05 eV.", "Up to 10 eV, the mean ε₂, smoothed by 0.1 eV, has peaks of 7.5 at 3.2 eV and 8.0 at 5.4 eV.", "The mean index rises by 0.3557 from 656 to 486 nm, for an Abbe number of 4.8, which doesn't count, since the crystal absorbs at or near those wavelengths.", "Sunlight (AM1.5G) offers 12.3 mA/cm² above the band gap of 2.11 eV, of which a film 500 nm thick on a mirror, with no reflection at its front, absorbs 4.1 by direct transitions. With only the radiative loss of a perfect absorber with that gap, a film's efficiency would be 6.7%. With so indirect a gap a real film also absorbs with a phonon's help, as silicon does, and could be far more efficient.", "If p, d or f levels of Te form a band edge, spin–orbit coupling mixes them, which can brighten a weak or forbidden transition, though not one that parity forbids. The 4f electrons of Er are held in the core, so every transition from or to them is missing, and the real crystal can absorb light below these onsets. r²SCAN+rVV10 misplaces the f levels of La, so the transitions from or to them are unreliable.", "Spin–orbit coupling, which is left out, narrows the least direct gap by an estimated 0.10 eV, and may move the onsets by as much.", "The remaining notes are on the crystal's structure and ground state.", "The ground state's band edges weren't searched for again with spin–orbit coupling, so its gap with that may be too wide."]}, "run_times": {"this_property": ["Our DFT code, HSE06 single point with band energies (12 atoms, 3×3×3 k-mesh, bands at 7 k-points): 9.1 min on 16 vCPUs (Intel Xeon).", "Our DFT code, r²SCAN+rVV10 single point with independent-particle optics (12 atoms, 32 k-points, 16-point k-mesh for the optics, 190 bands, k·p interpolation between the k-points): 6.8 min on 4 vCPUs (Intel Xeon).", "Our DFT code, r²SCAN+rVV10 single point with independent-particle optics (12 atoms, 32 k-points, 1 k-point for the optics, 56 empty bands): 71 s on 4 vCPUs (Intel Xeon).", "Together these used 3.0 vCPU-hours."]}}